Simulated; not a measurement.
{"formula": "SrAg2NiCl8", "space_group": "P2/m", "property": "magnetic ground state among collinear orders", "method": {"name": "r²SCAN+U+rVV10 (U = 2.4 eV on Ni)", "program": "dft", "known_error": "On oxides and halides with a U in our tests, it told rightly whether a magnet has a net moment or is an antiferromagnet in 158 of 184, missed measured ordered moments by 0.3 μB on average, and gave an order to 10 of 11 that really have none. Its competing phases and elements may have used any of our builds. Put on one zero, their energies agreed within 0.13 meV per atom in nine of ten, but about one magnetic run in fifty ended in another state."}, "notes": ["The moments are spins alone, and a site's is that within a sphere whose radius is about 0.4 of its atom's shortest bond.", "A label such as Cl1 counts that element's sites, in the structure's order.", "The polarisation is averaged over about 0.1 eV."], "caution": "Some of these results are doubtful; see the notes after them.", "values": {"magnetic_order": "ferrimagnetic", "kind_of_order_is_decided_in_this_method": true, "net_moment_μB_per_formula_unit": 0.0, "site_moments_μB": {"Ag": -0.34, "Ni": 1.58, "Cl1": -0.15, "Cl2": -0.15, "Cl3": -0.06}, "spin_polarisation_at_fermi_level_percent": 100, "whole_band_gap_of_the_insulating_spin_eV": 2.51, "list_of_orders": [{"order": "parallel spins on Ni with Ag opposed", "energy_meV_per_magnetic_atom": 0}, {"order": "spins opposed in none of the Ni–Ni pairs at 5.91 Å, none at 6.10 Å and all at 7.95 Å", "energy_meV_per_magnetic_atom": 69}, {"order": "spins opposed in all of the Ni–Ni pairs at 5.91 Å, all at 6.10 Å and none at 7.95 Å", "energy_meV_per_magnetic_atom": 96}, {"order": "spins opposed in all of the Ni–Ni pairs at 5.91 Å, none at 6.10 Å and none at 7.95 Å", "energy_meV_per_magnetic_atom": 128}]}, "structure": {"cell": {"a": 5.911, "b": 7.952, "c": 6.098, "beta": 88.47}, "sites": [["Ag", "2i", 0, 0.2672, 0], ["Sr", "1g", 0.5, 0, 0.5], ["Ni", "1h", 0.5, 0.5, 0.5], ["Cl", "2m", 0.2198, 0, 0.1348], ["Cl", "2n", 0.2487, 0.5, 0.1846], ["Cl", "4o", 0.267, 0.2895, 0.6637]], "relaxed_in": "r²SCAN+U+rVV10 (U = 2.4 eV on Ni)", "starting_structure": "a calculated one from the Alexandria database"}, "ground_state": {"method": "r²SCAN+U+rVV10", "program": "dft", "energy_above_hull_meV_per_atom": 102}, "notes_on_the_results": {"notes": ["By their coarse meshes of k-points, the list's energies can be several meV off.", "The crystal's strongest bonds, judged by their lengths, formed layers before its relaxation, and now form a three-dimensional network.", "This is the lowest state found from 23 collinear starts. The list's distances and energies, per Ni, are from rougher runs with fewer k-points, on the structure relaxed from parallel spins. With the two compared states relaxed and with the full k-points, the best other state whose large spins aren't parallel lies 58 meV per Ni higher. The list leaves out further states, from +134 up.", "The electrons with a U may settle in several states, and this is the lowest that a search found in this cell. A run that starts from free atoms' orbitals, with high parallel spins, ends instead in another metallic state. That lies 5 meV per atom above the lowest state that a search of the orbitals finds, with both on a starting guess that a learned potential had relaxed and DFT hadn't.", "It is a half-metal, with its gap in the spin of the negative moments.", "The crystal comes out as a metal with its U, which suits insulators: a U favours moments, and an order of charges or orbitals that would open a gap can be missed."]}}